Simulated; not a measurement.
{"formula": "CoGa(BO3)2", "space_group": "R-3", "property": "lattice thermal conductivity", "of": {"temperature_K": 600}, "method": {"name": "the phonons' Boltzmann equation with three-phonon, four-phonon and isotope scattering, and wave-like tunnelling between branches, on forces from r²SCAN+U", "program": "The DFT code, phono3py 4.13 and FourPhonon 1.3, with our own scripts for the force constants", "known_error": "In our test of r²SCAN near 300 K on 44 crystals that are bonded in three dimensions, it lay typically 13% above single crystals' measured values and 50% above polycrystals', and one in ten was off by a factor of 2."}, "notes": ["The conductivity is a mean over directions, for the perfect lattice as it is at 0 K, whether or not that survives to this temperature.", "The force constants were fitted to the forces in 142 randomly displaced supercells, with Born charges found by perturbation theory with r²SCAN+U.", "The strongest bonds set the cubic forces' share, which says little of a loosely held atom.", "The carriers' medians are weighted by the heat that each mode carries, and that of the free path needn't be the product of the other two. These medians follow whichever modes still carry the heat, so more scattering can raise them.", "Branches are counted from the lowest at each wavevector.", "The phonons' mesh has 1,089 wavevectors, and a listed mode's share of the heat is that of all its equivalent wavevectors together. The modes nearest Γ also stand for the longer waves that the mesh misses, so their shares, and those of the lowest frequencies, depend on the mesh.", "Tunnelling between branches is in the conductivity, and is left out of the shares of the heat and of the medians.", "The crystal is taken as perfectly ordered, and any mixing of its elements on one kind of site, as in a solid solution, would usually lower the conductivity, and greatly if their masses differ widely.", "Wavevectors q are in the reciprocal axes of the conventional cell.", "The remaining notes are on the crystal's structure and ground state.", "In a compound of low-spin Fe, Co or Ni without moments, the gap in r²SCAN+U can be too wide as well as too narrow."], "structure": {"cell": {"a": 4.515, "c": 13.955}, "sites": [["Co", "3a", 0, 0, 0], ["Ga", "3b", 0, 0, 0.5], ["B", "6c", 0, 0, 0.2535], ["O", "18f", 0.0064, 0.3076, 0.7482]], "relaxed_in": "r²SCAN+U (U = 2.3 eV on Co)", "starting_structure": "a calculated one from the Alexandria database"}, "values": {"conductivity_W_per_m_K": 13, "conductivity_by_axis_W_per_m_K": {"a": 14, "b": 14, "c": 12}, "isotopically_pure_conductivity_W_per_m_K": 13, "conductivity_in_100_nm_grains_W_per_m_K": 8.9, "conductivity_by_axis_within_one_100_nm_grain_W_per_m_K": {"a": 9.4, "b": 9.4, "c": 7.7}, "frequency_below_which_heat_is_carried_in_100_nm_grains_cm-1": {"50%": 143, "90%": 351}, "percent_of_heat_by_the_lowest_three_branches_in_100_nm_grains": 73, "lattice_thermal_diffusivity_mm2_per_s": 3.1, "isochoric_heat_capacity_MJ_per_m3_K": 4.19, "heat_carriers": {"median_free_path_nm": 34, "median_speed_km_per_s": 4.9, "median_lifetime_ps": 6.0, "percent_of_heat_capacity_that_carries_half_the_heat": 0.78}, "frequency_below_which_heat_is_carried_cm-1": {"50%": 124, "90%": 312}, "percent_of_heat_by_frequency_cm-1": {"0 to 50": 7, "50 to 100": 32, "100 to 150": 28, "150 to 200": 14, "200 to 250": 4, "250 to 300": 5, "300 to 350": 4, "350 to 400": 4, "over 400": 3}, "percent_of_heat_by_branch": {"1": 25, "2": 29, "3": 28, "4": 2, "5": 2, "6": 3, "7 to 30": 12}, "modes_that_carry_the_most_heat": [{"branch": 3, "at": "q = (1/11, 0, 0)", "equivalent_wavevectors": 6, "frequency_cm-1": 77, "speed_km_per_s": 9.8, "lifetime_ps": 15, "percent_of_heat": 5.5}, {"branch": 2, "at": "q = (1/11, 0, 0)", "equivalent_wavevectors": 6, "frequency_cm-1": 46, "speed_km_per_s": 6.0, "lifetime_ps": 37, "percent_of_heat": 5.2}, {"branch": 3, "at": "q = (0, 0, 1/3)", "equivalent_wavevectors": 2, "frequency_cm-1": 62, "speed_km_per_s": 7.7, "lifetime_ps": 43, "percent_of_heat": 3.8}, {"branch": 2, "at": "q = (1/11, 0, 1/3)", "equivalent_wavevectors": 6, "frequency_cm-1": 56, "speed_km_per_s": 5.0, "lifetime_ps": 33, "percent_of_heat": 2.9}, {"branch": 3, "at": "q = (0, 1/11, 1/3)", "equivalent_wavevectors": 6, "frequency_cm-1": 92, "speed_km_per_s": 8.2, "lifetime_ps": 12, "percent_of_heat": 2.7}, {"branch": 1, "at": "q = (0, 1/11, 1/3)", "equivalent_wavevectors": 6, "frequency_cm-1": 57, "speed_km_per_s": 5.2, "lifetime_ps": 25, "percent_of_heat": 2.3}, {"branch": 3, "at": "q = (1/11, 0, 1/3)", "equivalent_wavevectors": 6, "frequency_cm-1": 100, "speed_km_per_s": 9.1, "lifetime_ps": 7.4, "percent_of_heat": 2.1}, {"branch": 3, "at": "q = (1/11, 1/11, 0)", "equivalent_wavevectors": 6, "frequency_cm-1": 131, "speed_km_per_s": 9.1, "lifetime_ps": 6.9, "percent_of_heat": 1.7}], "heat_capacity_weighted_anharmonic_linewidth_percent_of_frequency": 1.9, "cubic_forces_at_classical_thermal_displacements_percent_of_harmonic": 17, "four_phonon_percent_of_heat_carrying_phonons_scattering": 6, "tunnelling_percent_of_conductivity": 4}, "ground_state": {"method": "r²SCAN+U", "program": "dft", "energy_above_hull_meV_per_atom": 29, "magnetic_order": "none"}, "notes_on_the_results": {"notes": ["The conductivity would be 6% higher without four-phonon scattering, and 1% higher in the relaxation-time approximation.", "Our own correction for the longest sound waves, which phono3py's mesh samples poorly, gives 12% of the conductivity.", "The grains' walls are taken to scatter every phonon. The conductivity in grains includes 0.48 W/(m K) of tunnelling, which was calculated again with the walls' scattering added to the modes' widths. The values by axis within one grain include tunnelling.", "Tunnelling isn't calculated again for the mean values without four-phonon scattering and with one isotope of each element, but is held at 0.48 W/(m K).", "By the fitted force constants, the lowest optical mode at Γ is 246 cm⁻¹, moving the atoms mostly perpendicular to c, with 62% of its kinetic energy on Ga, 24% on O and 13% on Co; and the lowest mode of the waves that double the cell, at q = (0, 0, 3/2), is 159 cm⁻¹, moving the atoms mostly perpendicular to c, with 46% of its kinetic energy on O, 44% on Co and 10% on B. A mode can be low because its atoms are heavy, so these shares needn't show which atom is held most loosely.", "A separate calculation of its harmonic spectrum, by frozen waves, found no imaginary mode at its own wavevectors.", "The remaining notes are on the crystal's structure and ground state.", "The crystal's relaxation began in space group P-1 with 10 atoms in the primitive cell, and ended within 0.03 Å of the higher symmetry of space group R-3."]}, "run_times": {"this_property": ["Drawing of randomly displaced supercells: 2 s on 4 vCPUs (Intel Xeon).", "r²SCAN+U single point, 144 runs: from 7 s (30 atoms, 18 k-points) to 27 s (50 atoms, 12 k-points) on 4 vCPUs, summing to 35 min.", "r²SCAN+U single point, 2 runs (50 atoms, 16 k-points): 10 to 11 s each on 16 vCPUs.", "r²SCAN+U DFPT permittivity and Born charges with their ground state (10 atoms, 180 k-points, further k-points of its own for the field's response): 26 s on 16 vCPUs (AMD EPYC).", "phono3py and FourPhonon, phonon Boltzmann transport with three-phonon scattering and randomly sampled four-phonon processes, after a fit of force constants to given forces (10 atoms, 1,089 three-phonon q-points): 3.6 min on 16 vCPUs (AMD EPYC).", "Together these used 3.5 vCPU-hours."]}}